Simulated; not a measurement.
{"formula": "HgPuO4", "space_group": "P2_1/c", "property": "refractive index and optical absorption", "method": {"name": "r²SCAN by independent particles, moved to HSE06's gap, without excitons, local fields, phonons or spin–orbit coupling", "program": "dft", "known_error": "We have no test on magnets, and in our tests on 54 other crystals with direct gaps over 1.2 eV, it missed the refractive index measured below the gap by 3% on average."}, "notes": ["Spin–orbit coupling, which is left out, splits a partly filled f shell, and may change the gap and this spectrum markedly.", "The onsets share the error of HSE06's gap. We have no test on such magnets, and in our tests on four magnetic dioxides of actinides HSE06 missed the measured gap by 0.3 eV on average.", "The remaining notes are on the crystal's structure and ground state.", "A partly filled 5f shell has several states in r²SCAN, and a calculation can end in one that is up to 0.1 eV per atom above the lowest, with another gap and another ranking of the magnetic orders.", "r²SCAN puts the filled 5f levels of plutonium too high and the empty ones too low, so the real gap may be much wider than r²SCAN's, as it was by 1.5 to 2 eV in our tests of three dioxides.", "r²SCAN can choose the wrong magnetic order, or give one to a crystal that really has none."], "caution": "Some of these results are doubtful; see the notes after them.", "values": {"refractive_index_at_long_wavelengths": 2.18, "electronic_permittivity": 4.75, "refractive_index_at_589_nm": 2.29, "refractive_index_at_589_nm_by_polarisation": {"at 30° from c": 2.05, "along b": 2.23, "at 52° from a": 2.56}, "birefringence_at_long_wavelengths": 0.445, "birefringence_at_589_nm": 0.512, "abbe_number": null, "onset_of_direct_absorption_at_1_per_μm_eV": 2.64, "onset_above_band_gap_eV": 0.23, "onset_of_direct_absorption_at_10_per_μm_eV": 3.6, "direct_absorption_at_589_nm_per_μm": 0, "efficiency_of_an_ideal_solar_cell_0.5_μm_thick_by_direct_absorption_percent": 9.4}, "structure": {"cell": {"a": 6.615, "b": 5.45, "c": 5.921, "beta": 111.68}, "sites": [["Hg", "2a", 0, 0, 0], ["Pu", "2d", 0.5, 0, 0.5], ["O", "4e", 0.181, 0.1079, 0.3383], ["O", "4e", 0.4335, 0.7798, 0.8068]], "relaxed_in": "r²SCAN", "starting_structure": "a calculated one from the Alexandria database"}, "ground_state": {"method": "r²SCAN", "program": "dft", "energy_above_hull_meV_per_atom": 64, "magnetic_order": "ferromagnetic", "kind_of_order_is_decided_in_this_method": false}, "notes_on_the_results": {"notes": ["Every transition is moved up by 1.47 eV, which makes the least direct gap 2.41 eV, as in HSE06. That is also its band gap.", "The transition across r²SCAN's least direct gap, at Γ, is forbidden or nearly so: its Kane energy 2|p|²/m is under 0.01 eV. The first transition at that point whose mean Kane energy is 1 eV or more lies 2.31 eV higher.", "Some polarisation reaches 1 per μm at 2.62 eV, and at 2.73 eV all of them do, a spread of 0.11 eV. The first polarisation lies at 32° from a and the last at 22° from c, 79° apart.", "Up to 9 eV, the mean ε₂, smoothed by 0.1 eV, has peaks of 2.9 at 4.3 eV, 3.7 at 4.9 eV, 4.0 at 5.6 eV and 5.2 at 7.6 eV.", "The mean index rises by 0.1287 from 656 to 486 nm, for an Abbe number of 10.0, which doesn't count, since the crystal absorbs at or near those wavelengths.", "Sunlight (AM1.5G) offers 7.3 mA/cm² above the band gap of 2.41 eV, of which a film 500 nm thick on a mirror, with no reflection at its front, absorbs 4.9. With only the radiative loss of a perfect absorber with that gap, a film's efficiency would be 9.4%. That is as uncertain as the absorption near the edge.", "The shift exceeds the gap that it corrects, so the strength of the absorption near the edge is uncertain. Where that absorption is strong, the index is uncertain too, even at long wavelengths. In a magnet one shift for all transitions is crude, and those within an ion's own shell, which colour many such crystals, are missing. With Pu, spin–orbit coupling could lower the edge by anything from almost nothing to about 1.2 eV, and no value from this spectrum is corrected for that. If p, d or f levels of Hg and Pu form a band edge, spin–orbit coupling mixes them, which can brighten a weak or forbidden transition, though not one that parity forbids, and can shrink the spread between polarisations. r²SCAN misplaces the f levels of Pu, so the transitions from or to them are unreliable.", "The remaining notes are on the crystal's structure and ground state.", "The crystal's relaxation moved far from the starting structure.", "The ground state's moments on plutonium are the spins alone, without the orbital moments that spin–orbit coupling brings. The real moments on plutonium, and their order, may be quite different, or they may vanish.", "The magnetic order is undecided, since the lowest states are too close to rank with confidence.", "The gap depends on the order: in r²SCAN and on the same k-points, another state, with opposed spins and no net moment, has a gap that is 0.19 eV wider."]}, "run_times": {"this_property": ["HSE06 single point with band energies, 2 runs (12 atoms, 36 k-points, bands at 8 k-points, spin-polarised): 3.0 to 4.6 min each on 16 vCPUs (AMD EPYC).", "PBEsol+U single point, 2 runs (12 atoms, 18 k-points, spin-polarised): 8 to 15 s each on 4 vCPUs.", "PBEsol+U search for the lowest filling of the orbitals (12 atoms, 18 k-points, spin-polarised, light settings): 76 s on 4 vCPUs (Intel Xeon).", "r²SCAN single point with independent-particle optics, 2 runs (12 atoms, 240 k-points, spin-polarised): 66 s (1 k-point for the optics, 41 empty bands) and 7.9 min (65 empty bands, k·p interpolation between the k-points) on 16 vCPUs (Intel Xeon).", "Together these used 4.5 vCPU-hours."]}}